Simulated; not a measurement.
{"formula": "EuNi4B", "space_group": "P6/mmm", "property": "magnetic ground state among collinear orders", "method": {"name": "r²SCAN", "program": "dft", "known_error": "On compounds whose moments are Eu's in our tests, it told rightly whether a magnet has a net moment or is an antiferromagnet in 40 of 65, gave a net moment to 25 of the 51 antiferromagnets, and gave moments to all 6 that have no magnetic order. Its competing phases and elements may have used one too. Put on one zero, their energies agreed within 0.13 meV per atom in nine of ten, but about one magnetic run in fifty ended in another state."}, "notes": ["The moments are spins alone, and a site's is that within a sphere whose radius is about 0.4 of its atom's shortest bond.", "A label such as Eu1 counts that element's sites, in the structure's order.", "The polarisation is averaged over about 0.1 eV.", "Eu's filled 4f levels lie too high, and can add states of one spin at the Fermi level, so the polarisation may be far too large.", "r²SCAN puts Eu's filled 4f levels too high, which narrows the gap of a compound of divalent Eu or closes it, and its volume can be 5% too small. It also binds trivalent Eu too weakly, by about 0.6 eV for each Eu atom beyond its usual error, in our test against measurement.", "In our tests r²SCAN made most magnetic metals' net moments too large, a few by over half. A weak moment can be several times too large, and even a large one may not be real."], "caution": "Some of these results are doubtful; see the notes after them.", "values": {"magnetic_order": "ferromagnetic", "kind_of_order_is_decided_in_this_method": true, "net_moment_μB_per_formula_unit": 6.58, "magnetisation_T": 1.02, "site_moments_μB": {"Eu1": 6.6, "Eu2": 6.59, "Ni1": -0.24, "Ni2": -0.04}, "spin_polarisation_at_fermi_level_percent": 66, "list_of_orders": [{"order": "parallel spins on Eu1 and Eu2 with Ni1 opposed", "energy_meV_per_magnetic_atom": 0}, {"order": "spins opposed in all of the Ni1–Ni1 pairs at 6.83 Å, half of the Eu1–Eu2 pairs at 3.41 Å, none of the Eu1–Eu1 pairs at 5.04 Å and all of the Eu1–Ni1 pairs at 2.91 Å", "energy_meV_per_magnetic_atom": 8.6}, {"order": "spins opposed in none of the Eu1–Eu2 pairs at 3.41 Å and 2/3 of the Eu1–Eu1 pairs at 5.04 Å (0.1 μB on Ni)", "energy_meV_per_magnetic_atom": 15.0}]}, "structure": {"cell": {"a": 5.041, "c": 6.825}, "sites": [["Eu", "1a", 0, 0, 0], ["Eu", "1b", 0, 0, 0.5], ["Ni", "2c", "1/3", "2/3", 0], ["Ni", "6i", 0.5, 0, 0.2945], ["B", "2d", "1/3", "2/3", 0.5]], "relaxed_in": "r²SCAN", "starting_structure": "a calculated one from the Materials Project"}, "ground_state": {"method": "r²SCAN", "program": "dft", "energy_above_hull_meV_per_atom": 0}, "notes_on_the_results": {"notes": ["By their coarse meshes of k-points, the list's energies can be several meV off.", "One structure of this formula that might lie lower, EuNi₄B (structure by analogy, space group Imma, with 36 atoms in its primitive cell), went uncalculated, so the energy above the hull may be too low.", "This is the lowest state found from six collinear starts. The list's distances and energies, per Eu, are from rougher runs with fewer k-points, on the structure relaxed from parallel spins. With the full k-points, and relaxed only where that promised a gain, the best other state of short period lies 13.7 meV per Eu higher. An order that turns over less often, as with two layers up and two down, lies closer to parallel spins, at +7.6 meV per Eu with the full k-points, but isn't counted as the best other state. The list leaves out further states, from +21 up."]}}